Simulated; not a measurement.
{"formula": "NiCo8S8", "space_group": "Fm-3m", "property": "magnetic ordering temperature, exchange couplings and magnons", "method": {"name": "r²SCAN linear response, with a classical Monte Carlo", "program": "The DFT code and UppASD 6.0.2"}, "notes": ["The spins are turned slightly, with all the electrons free to relax, and the energy is mapped on E = −Σ J e·e over pairs of unit vectors, so a positive J favours parallel spins.", "The response is on a k-mesh of 343 points, with 182 empty bands and a smearing of 0.1 eV.", "The model leaves out anisotropy, which can hold a collinear order against a small gain.", "The Curie–Weiss temperature is much rougher than an ordering temperature, and can have the wrong sign where couplings compete.", "A coupling's neighbours are the number of such pairs that an atom of its first site has, on average."], "caution": "Some of these results are doubtful; see the notes after them.", "structure": {"cell": {"a": 9.811}, "sites": [["Ni", "4a", 0, 0, 0], ["Co", "32f", 0.3737, 0.3737, 0.3737], ["S", "8c", 0.25, 0.25, 0.25], ["S", "24e", 0.2427, 0, 0]], "relaxed_in": "r²SCAN", "starting_structure": "a calculated one from the Open Quantum Materials Database"}, "values": {"neel_temperature_K": null, "mean_field_temperature_K": null, "curie_weiss_temperature_K": -286, "model_keeps_the_order": false, "magnon_bandwidth_meV": null, "mean_spins_with_what_they_induce_μB": {"Co": 0.34}, "chief_couplings": [{"pair": "Co–Co", "distance_Å": 2.48, "neighbours": 3, "spins": "33% opposed", "J_meV": -4.0}, {"pair": "Co–Co", "distance_Å": 3.43, "neighbours": 3, "spins": "67% opposed", "J_meV": -8.1}, {"pair": "Co–Co", "distance_Å": 3.51, "neighbours": 3, "spins": "67% opposed", "J_meV": -5.9}, {"pair": "Co–Co", "distance_Å": 4.23, "neighbours": 3, "spins": "opposed", "J_meV": -3.2}, {"pair": "Co–Co", "distance_Å": 4.29, "neighbours": 1, "spins": "opposed", "J_meV": -5.1}, {"pair": "Co–Co", "distance_Å": 5.47, "neighbours": 4, "spins": "parallel", "J_meV": -0.39}, {"pair": "Co–Co", "distance_Å": 5.47, "neighbours": 8, "spins": "half opposed", "J_meV": -0.17}]}, "ground_state": {"method": "r²SCAN", "program": "dft", "energy_above_hull_meV_per_atom": 65, "magnetic_order": "antiferromagnetic", "kind_of_order_is_decided_in_this_method": false}, "notes_on_the_results": {"notes": ["With all its spins parallel, the crystal lies 1.8 meV per spin above this order in r²SCAN, which is far less than in the model. So its spins don't follow the model, and none of these values can be relied on.", "In this calculation it is a metal.", "All of one atom's couplings add up to: Co +20.5 meV. In such a sum each counts as positive where it favours this order. The model fades them out between 7 and 14 Å, and each sum is of the faded ones, though the chief couplings are given whole. Pairs that the crystal's symmetry relates have different couplings in this order, which no Heisenberg model on a rigid lattice would give. The couplings are therefore averaged, and then add up to: Co +21.7 meV. In the model, parallel spins lie 48 meV per spin above this order, with the structure held.", "Cooled in UppASD, the model ends in a spiral or canted state, 0.04 meV per spin below this order. That gain is 0.4% of the cooled state's energy. In that state the Co–Co pairs at 3.43 Å that are opposed in this order have a mean cosine of −0.06, and the Co–Co pairs at 3.43 Å that are parallel in this order have a mean cosine of −0.87. That is for the averaged couplings. With those that were calculated, a small turn lowers this order's energy.", "In a classical Monte Carlo (UppASD) the cooled state orders at 27 K, against 84 K in mean field. Since that state isn't the collinear order that was calculated, neither of its temperatures is given as a value. Couplings from small turns may not hold so far from the calculated order, so they suggest only that turning some spins would lower it. Many other orders have almost the same energy, and the order in which the simulated sample began may only be frozen in, so the Monte Carlo's figure is an upper bound.", "The remaining notes are on the crystal's structure and ground state.", "The magnetic order is undecided, since the lowest states are too close to rank with confidence. DFT often gives a metal weak moments that the real one lacks, so this one's may not be real."]}, "run_times": {"this_property": ["r²SCAN single point (17 atoms, 75 k-points, spin-polarised, light settings): 24 s on 4 vCPUs (AMD EPYC).", "r²SCAN single point with exchange couplings (17 atoms, 7×7×7 k-mesh, spin-polarised): 84 min on 16 vCPUs (Intel Xeon).", "UppASD, classical Heisenberg Monte Carlo temperature scan with the model's ground state and spin waves (8 spins and 1,532 couplings per cell, supercells of some thousands of spins): 85 s on 16 vCPUs (AMD EPYC).", "Together these used 23 vCPU-hours."]}}